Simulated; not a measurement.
{"formula": "Nb4V3Rh", "space_group": "P4/mmm", "property": "electric field gradients and quadrupole couplings", "method": {"name": "r²SCAN", "program": "dft", "known_error": "In our tests on 74 crystals, none a known magnet or with a U, 83 quadrupole couplings lay typically 10% from the measured ones, but small ones can be far off, and in four salts with nearly degenerate d orbitals Fe's Mössbauer splittings were mostly 1.6 to 3 times too large."}, "notes": ["The gradients are for atoms at rest. Vzz is the tensor's principal value of largest size. A coupling is the size of eQVzz/h, for the isotope's tabulated quadrupole moment Q (Stone, IAEA, INDC(NDS)-0833, 2021). A site's number counts its element's sites in the structure's order.", "The gradients are those of the magnetic state, whose order, uneven filling of the orbitals or slight distortion can give a site a gradient or an asymmetry that the structure's symmetry forbids. Where it makes a site's atoms differ, the largest is given. An NQR line leaves out the hyperfine field of that order, which would split it."], "caution": "Some of these results are doubtful; see the notes after them.", "values": {"sites": {"Nb": {"Vzz_1e21_V_per_m2": 1.59, "asymmetry": 0.45, "Vzz_axis": "at right angles to c", "isotope": "93Nb", "quadrupole_coupling_size_MHz": 12.3, "highest_NQR_line_MHz": 2.01}, "V1": {"Vzz_1e21_V_per_m2": 0.84, "asymmetry": 0.0, "isotope": "51V", "quadrupole_coupling_size_MHz": 1.06, "highest_NQR_line_MHz": 0.228}, "V2": {"Vzz_1e21_V_per_m2": -3.22, "asymmetry": 0.0, "isotope": "51V", "quadrupole_coupling_size_MHz": 4.05, "highest_NQR_line_MHz": 0.868}, "V3": {"Vzz_1e21_V_per_m2": 3.93, "asymmetry": 0.0, "isotope": "51V", "quadrupole_coupling_size_MHz": 4.94, "highest_NQR_line_MHz": 1.06}, "Rh": {"Vzz_1e21_V_per_m2": 1.82, "asymmetry": 0.0}}}, "structure": {"cell": {"a": 4.451, "c": 6.337}, "sites": [["Nb", "4i", 0, 0.5, 0.2455], ["V", "1a", 0, 0, 0], ["V", "1b", 0, 0, 0.5], ["V", "1c", 0.5, 0.5, 0], ["Rh", "1d", 0.5, 0.5, 0.5]], "relaxed_in": "r²SCAN", "starting_structure": "a calculated one from the Alexandria database"}, "ground_state": {"method": "r²SCAN", "program": "dft", "energy_above_hull_meV_per_atom": 58, "magnetic_order": "antiferromagnetic", "kind_of_order_is_decided_in_this_method": false}, "notes_on_the_results": {"notes": ["By Löwdin's projections, Nb's d orbitals hold 4.41 electrons, and dxy + dx²−y² − (dxz + dyz)/2 − dz² is −0.10, with z along the axis of Vzz. These counts move charge from anions to cations, so they compare only between sites with like neighbours, and to about 0.03 electron. A positive imbalance makes Vzz more positive, but uneven p orbitals, which aren't counted, often outweigh it.", "At V1, V2, V3 and Rh, a coarser mesh of k-points may change the gradient by up to a quarter, or by 0.04 × 10²¹ V/m² where it is small.", "The remaining notes are on the crystal's structure and ground state.", "The magnetic order is undecided, since the lowest states are too close to rank with confidence. DFT often gives a metal weak moments that the real one lacks, so this one's may not be real."]}, "run_times": {"this_property": ["r²SCAN single point with electric field gradients, 2 runs (16 atoms, spin-polarised): 29 s (384 k-points) and 58 s (768 k-points) on 16 vCPUs (AMD EPYC).", "r²SCAN single point (16 atoms, 384 k-points, spin-polarised): 44 s on 16 vCPUs (AMD EPYC).", "Together these used 35 vCPU-minutes."]}}